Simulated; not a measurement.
{"material": "amorphous SiO₂/largely crystalline HfO₂ with an oxide layer of Cs", "family": "dipole layers between amorphous silica and largely crystalline hafnia", "design": {"dopant": "Cs", "codopant": null, "share": 50}, "added_cations_1e14_per_cm2": {"Cs": 7.26}, "method": "Learned potentials made this structure. NEP89 quenched the two films, and PET-MAD relaxed them, and then, with every mass set to 25 u, melted the middle of the stack at 5000 K, held it at 3200 K for 4.5 ps, cooled it to 1400 K in 9 ps and then to 100 K, and relaxed it. r²SCAN at 500 eV (PAW, Γ point, dipole correction) then relaxed it for up to 12 steps, towards 0.12 eV/Å. Atoms tagged 0 stayed where the potentials put them, and those tagged 2 moved as one body. The undoped stacks' and crystalline oxides' values were calculated beforehand in the DFT code, with the same PAW files. A threshold shift is the vacuum step of a blank, which is the same stack with a layer of HfO₂, less this stack's.", "check_against_measurements": "This method missed its check: for six elements, differences between mean shifts were 0.32 V off, where 0.25 was allowed and predicting no change gives 0.44. That supports a large change's direction, and not its size. The other quantities are unchecked. No measured shift was compared for Cs.", "limits": "There is no silicon channel, gate metal or fixed charge, and the layer was put at the interface by hand. The potentials have no explicit long-range electrostatics. PET-MAD's energies favour large dipoles more than r²SCAN's do, so it probably exaggerates differences between layers. The slab's free faces can set its gap. The melt's height is fixed by an assumed volume for each oxide, which the added thickness mostly repeats.", "note": "This is one small glass. Its step scatters from glass to glass by 0.6 to 1.2 V, depending on the layer, so only the mean of many is a prediction. A state's shares are as the DFT code divides it among the atoms, and another division would give other shares.", "zero_of_the_shifts": "The blank only adds HfO₂ to HfO₂, which should shift nothing, yet its vacuum step lies 0.26 ± 0.05 V from that of the stack with no layer, for an unknown cause. So the zero of these shifts is unsure by about that much, and those from the blank were mostly more negative than the measured ones.", "threshold_shift_of_all_cells_V": {"mean": -2.41, "standard_error": 0.131, "cells": 118, "mean_from_the_stack_with_no_layer": -2.133}, "r2SCAN": {"vacuum_step_hafnia_less_silica_eV": 2.719, "slab_gap_eV": 1.55, "highest_filled_state_shares": {"Si": 0.0, "O": 0.93, "Hf": 0.05, "Cs": 0.02}, "lowest_empty_state_shares": {"Si": 0.29, "O": 0.67, "Hf": 0.0, "Cs": 0.04}, "threshold_shift_V": -4.551, "largest_force_left_eV_per_angstrom": 0.497, "dopants": {"Cs": {"effective_coordination_number": 3.83, "oxygen_bond_angstrom": 2.906, "share_of_its_oxygens_on_Si": 0.63, "share_of_its_oxygens_on_Hf": 0.37}}, "Si_O_Si_bridges": 46, "oxygens_on_one_Si": 4, "O_O_bonds": 0}, "structure_from_the_learned_potentials": {"cell_angstrom": [10.5, 10.5, 31.0], "elements": "Si O O O O Si O Si O O O O O O O O Si O O O O Si Si O Si Si Si Si O O O O O O O O O Si O O O Si Si O O O Si O Si Si Si Si O O Si O O O O O O O Si Si O O Si Si O Si O O Hf O O O Hf O O Hf O Hf Hf Hf O O O Hf Hf Hf O O O O O O O O O O O Hf O Hf Hf O O O Hf Hf O Hf O Hf O O O O O Hf Hf O O O O O Hf O O O O Hf Hf O Hf O O O O O O O Hf Hf O Cs Cs O O Cs Cs O Cs Cs Cs Cs", "tags": "111110011001101000000000011101110111111111001001100110110110101100000001212111111121211212121212122122221121111111212222212221112212211122221222111111111111", "positions_angstrom": [[1.745, 9.414, 11.523], [5.977, 3.685, 11.383], [8.833, 7.538, 13.071], [2.326, 7.959, 11.084], [4.156, 0.374, 10.505], [8.188, 0.898, 7.062], [1.486, 5.811, 5.413], [3.597, 0.945, 11.935], [10.498, 6.77, 11.277], [5.612, 6.841, 7.409], [10.018, 4.666, 8.672], [8.404, 3.517, 10.308], [9.042, 4.685, 13.67], [2.063, 1.444, 8.033], [8.78, 8.819, 10.649], [3.98, 1.221, 6.084], [5.26, 0.381, 6.655], [0.76, 6.857, 7.728], [5.217, 0.581, 8.255], [10.128, 4.132, 6.166], [8.543, 2.496, 7.388], [6.962, 6.324, 8.208], [1.515, 7.2, 6.322], [6.756, 0.891, 6.25], [4.861, 9.972, 9.364], [1.608, 6.493, 11.227], [9.397, 2.208, 10.784], [7.73, 4.232, 14.658], [9.312, 0.175, 6.087], [2.351, 5.781, 12.426], [7.623, 5.756, 11.681], [3.036, 5.823, 14.977], [3.102, 7.544, 6.536], [0.325, 9.138, 12.287], [4.876, 1.606, 12.714], [0.716, 1.233, 13.901], [6.249, 9.382, 10.005], [1.121, 2.402, 12.931], [1.557, 10.326, 10.218], [10.365, 1.71, 9.48], [6.526, 5.369, 9.472], [5.417, 3.173, 12.838], [1.259, 4.335, 6.126], [4.125, 8.691, 8.67], [1.811, 5.612, 9.892], [7.865, 5.227, 7.342], [2.407, 1.551, 6.402], [7.086, 5.812, 14.331], [8.236, 6.008, 13.157], [0.943, 5.465, 8.549], [9.067, 4.085, 7.421], [7.762, 9.162, 9.413], [6.664, 3.206, 13.877], [0.387, 9.993, 7.952], [9.677, 8.094, 11.763], [1.675, 3.691, 13.798], [1.448, 0.438, 5.706], [8.473, 1.071, 11.314], [4.235, 4.158, 13.279], [7.754, 7.709, 8.641], [10.482, 2.86, 11.84], [8.077, 10.421, 8.407], [7.222, 4.511, 10.706], [2.79, 4.868, 13.761], [0.643, 8.482, 5.769], [5.111, 9.277, 6.33], [0.287, 9.986, 6.329], [4.492, 8.036, 7.214], [2.027, 2.975, 5.669], [0.948, 0.635, 8.953], [1.867, 4.512, 7.629], [2.442, 2.051, 11.874], [8.456, 9.699, 24.049], [6.061, 8.24, 19.84], [4.575, 9.692, 25.535], [5.882, 6.225, 21.43], [10.123, 0.91, 21.368], [6.229, 0.941, 19.904], [8.705, 0.964, 19.915], [2.104, 6.154, 20.366], [8.728, 9.714, 21.925], [4.749, 8.011, 21.412], [0.622, 0.938, 25.146], [2.197, 9.834, 19.799], [7.341, 0.95, 23.766], [6.162, 4.22, 19.858], [8.72, 6.164, 21.858], [5.873, 0.945, 25.159], [7.296, 6.201, 19.917], [3.213, 6.183, 24.055], [3.473, 9.732, 21.86], [1.766, 9.685, 25.573], [8.566, 7.988, 19.933], [4.576, 6.187, 25.536], [3.449, 6.184, 21.94], [1.768, 6.182, 25.574], [3.431, 4.444, 19.927], [7.021, 6.199, 25.587], [1.771, 2.684, 25.572], [2.084, 9.692, 17.922], [4.626, 4.442, 23.571], [0.624, 7.936, 25.15], [4.622, 0.94, 23.574], [0.623, 4.435, 25.149], [2.145, 2.74, 20.384], [6.934, 6.236, 18.07], [4.579, 2.694, 25.528], [8.659, 4.38, 19.891], [7.382, 2.667, 20.39], [10.049, 7.846, 21.32], [0.75, 6.128, 21.832], [4.8, 0.919, 21.452], [0.943, 4.414, 19.84], [10.012, 4.466, 21.425], [9.868, 0.95, 23.562], [3.448, 2.704, 21.936], [9.873, 7.944, 23.566], [4.626, 7.935, 23.577], [9.826, 9.699, 25.52], [5.872, 4.445, 25.161], [8.459, 6.198, 24.055], [0.736, 7.455, 19.68], [7.344, 7.947, 23.769], [7.022, 2.696, 25.581], [7.018, 9.696, 25.578], [0.662, 9.629, 21.236], [4.845, 4.449, 21.416], [5.961, 2.665, 21.817], [2.095, 0.935, 23.758], [9.827, 6.193, 25.528], [8.694, 2.701, 21.926], [8.457, 2.699, 24.05], [3.212, 9.686, 24.056], [0.949, 1.186, 19.765], [7.376, 9.718, 20.395], [3.304, 7.904, 19.959], [9.87, 4.447, 23.565], [2.099, 7.934, 23.765], [7.343, 4.452, 23.77], [2.095, 4.435, 23.76], [0.702, 2.702, 21.776], [9.829, 2.695, 25.522], [5.874, 7.942, 25.164], [3.211, 2.687, 24.051], [8.099, 3.672, 16.048], [4.141, 3.444, 9.081], [10.321, 1.982, 17.226], [6.0, 9.735, 21.848], [2.894, 10.055, 12.523], [4.761, 7.988, 17.367], [9.748, 6.064, 17.394], [3.441, 1.054, 19.922], [1.536, 9.148, 15.337], [4.946, 7.478, 12.853], [8.372, 0.542, 13.915], [5.146, 4.116, 17.196]]}, "structure_after_r2SCAN": {"cell_angstrom": [10.5, 10.5, 31.0], "elements": "Si O O O O Si O Si O O O O O O O O Si O O O O Si Si O Si Si Si Si O O O O O O O O O Si O O O Si Si O O O Si O Si Si Si Si O O Si O O O O O O O Si Si O O Si Si O Si O O Hf O O O Hf O O Hf O Hf Hf Hf O O O Hf Hf Hf O O O O O O O O O O O Hf O Hf Hf O O O Hf Hf O Hf O Hf O O O O O Hf Hf O O O O O Hf O O O O Hf Hf O Hf O O O O O O O Hf Hf O Cs Cs O O Cs Cs O Cs Cs Cs Cs", "tags": "111110011001101000000000011101110111111111001001100110110110101100000001212111111121211212121212122122221121111111212222212221112212211122221222111111111111", "positions_angstrom": [[1.688, 9.492, 11.598], [6.017, 3.708, 11.428], [8.722, 7.601, 13.016], [2.29, 8.049, 11.121], [4.142, 0.369, 10.492], [8.188, 0.898, 7.062], [1.486, 5.811, 5.413], [3.576, 0.996, 11.902], [10.481, 6.826, 11.266], [5.612, 6.841, 7.409], [10.018, 4.666, 8.672], [8.322, 3.464, 10.135], [8.812, 4.844, 13.885], [2.063, 1.444, 8.033], [8.8, 8.859, 10.616], [3.98, 1.221, 6.084], [5.26, 0.381, 6.655], [0.76, 6.857, 7.728], [5.217, 0.581, 8.255], [10.128, 4.132, 6.166], [8.543, 2.496, 7.388], [6.962, 6.324, 8.208], [1.515, 7.2, 6.322], [6.756, 0.891, 6.25], [4.861, 9.972, 9.364], [1.592, 6.578, 11.228], [9.381, 2.246, 10.682], [7.379, 4.528, 14.774], [9.312, 0.175, 6.087], [2.319, 5.829, 12.4], [7.788, 5.71, 11.568], [2.889, 5.736, 14.963], [3.102, 7.544, 6.536], [0.274, 9.166, 12.331], [4.844, 1.659, 12.694], [0.653, 1.212, 13.533], [6.252, 9.392, 9.987], [1.084, 2.458, 12.708], [1.505, 10.368, 10.25], [10.342, 1.722, 9.386], [6.495, 5.36, 9.446], [5.369, 3.229, 12.863], [1.259, 4.335, 6.126], [4.125, 8.691, 8.67], [1.803, 5.695, 9.877], [7.865, 5.227, 7.342], [2.407, 1.551, 6.402], [6.754, 6.004, 14.089], [8.088, 6.092, 13.111], [0.943, 5.465, 8.549], [9.067, 4.085, 7.421], [7.76, 9.164, 9.416], [6.534, 3.309, 13.985], [0.387, 9.993, 7.952], [9.648, 8.13, 11.771], [1.581, 3.685, 13.661], [1.448, 0.438, 5.706], [8.522, 1.108, 11.298], [4.129, 4.176, 13.178], [7.754, 7.709, 8.641], [10.472, 3.024, 11.634], [8.077, 10.421, 8.407], [7.221, 4.5, 10.663], [2.697, 4.852, 13.697], [0.643, 8.482, 5.769], [5.111, 9.277, 6.33], [0.287, 9.986, 6.329], [4.492, 8.036, 7.214], [2.027, 2.975, 5.669], [0.948, 0.635, 8.953], [1.867, 4.512, 7.629], [2.454, 2.132, 11.701], [8.253, 11.741, 23.894], [5.952, 10.213, 19.71], [4.373, 11.734, 25.38], [5.716, 8.268, 21.301], [9.943, 2.961, 21.259], [6.053, 2.966, 19.738], [8.543, 2.961, 19.78], [1.931, 8.195, 20.21], [8.555, 11.751, 21.78], [4.59, 10.023, 21.287], [0.419, 2.98, 24.991], [2.041, 11.825, 19.783], [7.138, 2.992, 23.611], [6.029, 6.308, 19.754], [8.521, 8.216, 21.623], [5.67, 2.987, 25.005], [7.126, 8.295, 19.767], [3.01, 8.225, 23.9], [3.272, 11.753, 21.665], [1.564, 11.727, 25.418], [8.433, 10.087, 19.744], [4.373, 8.229, 25.382], [3.262, 8.232, 21.77], [1.565, 8.224, 25.419], [3.267, 6.477, 19.767], [6.818, 8.241, 25.432], [1.568, 4.726, 25.418], [1.933, 11.747, 17.854], [4.423, 6.484, 23.417], [0.421, 9.978, 24.996], [4.419, 2.982, 23.419], [0.42, 6.477, 24.994], [1.967, 4.772, 20.244], [6.854, 8.228, 17.855], [4.376, 4.736, 25.374], [8.509, 6.365, 19.725], [7.21, 4.695, 20.24], [9.875, 9.897, 21.168], [0.557, 8.187, 21.647], [4.625, 2.962, 21.304], [0.77, 6.466, 19.682], [9.833, 6.503, 21.275], [9.666, 2.992, 23.407], [3.268, 4.747, 21.77], [9.67, 9.986, 23.412], [4.423, 9.977, 23.422], [9.623, 11.741, 25.365], [5.67, 6.487, 25.007], [8.256, 8.24, 23.9], [0.63, 9.575, 19.514], [7.141, 9.989, 23.614], [6.819, 4.738, 25.427], [6.816, 11.738, 25.424], [0.494, 11.669, 21.159], [4.672, 6.493, 21.284], [5.781, 4.697, 21.644], [1.892, 2.977, 23.603], [9.624, 8.235, 25.373], [8.518, 4.728, 21.758], [8.254, 4.741, 23.896], [3.009, 11.728, 23.901], [0.782, 3.188, 19.66], [7.225, 11.765, 20.277], [3.208, 9.919, 19.765], [9.668, 6.489, 23.411], [1.896, 9.976, 23.61], [7.14, 6.494, 23.616], [1.892, 6.477, 23.605], [0.528, 4.758, 21.62], [9.626, 4.737, 25.367], [5.672, 9.984, 25.009], [3.008, 4.729, 23.896], [7.539, 4.336, 16.3], [4.02, 3.49, 9.289], [10.189, 3.004, 17.207], [5.804, 11.763, 21.679], [2.851, 10.163, 12.545], [4.818, 10.415, 17.362], [9.402, 6.926, 17.217], [3.271, 3.084, 19.776], [0.985, 10.027, 16.202], [4.458, 7.841, 13.999], [8.399, 0.658, 13.927], [4.898, 5.809, 17.29]]}, "run_times": ["melt and quench of 2 cells with the learned potential PET-MAD, 64 runs (156 atoms): 2,062 to 5,764 s each on 4 vCPUs (AMD EPYC, Intel Xeon).", "r²SCAN relaxation, 125 runs (156 atoms): 145 to 1,074 s each on 16 vCPUs (AMD EPYC, Intel Xeon).", "HSE06 single point, 4 runs (156 atoms): 440 to 993 s each on 16 vCPUs (AMD EPYC, Intel Xeon)."]}